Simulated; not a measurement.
{"pair": "K–Zr", "atomic_numbers": [19, 40], "series": ["Short-range repulsion between K and another atom", "Short-range repulsion between Zr and another atom"], "about": "The energy of two neutral atoms as they're pushed together, over that of the separate atoms in the same method. It sets how an ion scatters and slows in plasma etching, sputtering and implantation. Each value is that of the lowest electronic state found with the nuclei at rest. A real collision can be too fast to stay in that state, and can eject electrons, and in a solid the neighbours change the last few eV.", "method": "All-electron calculations in PySCF, spin-unrestricted, with scalar relativity (spin-free X2C), Gaussian nuclei, density fitting and no spin–orbit coupling. The basis is Dyall's uncontracted all-electron triple-zeta one, to which we added even-tempered diffuse functions, and d and f functions in its gaps. It has no counterpoise correction. Of the functionals, r²SCAN is the main one, and only ωB97M-V has a term for dispersion.", "search": "At each distance r²SCAN searched the spins and the numbers of filled σ, π, δ and φ orbitals, in the like double-zeta basis, with real orbitals and the symmetry C2v. It moved one electron at a time, tried the neighbouring distances' configurations and orbitals, and tried opposite spins on the two atoms. The other methods ranked up to twelve of its configurations within 2 eV of its lowest, in that basis. Its own lowest few and each of theirs were then run in the triple-zeta basis, where each method gives its lowest. They all start from r²SCAN's orbitals, so they can miss a state that it puts higher or lacks, as where Hartree–Fock would part the two spins further, or slide into another of the same symmetry. No solution's stability was tested, so one may be a saddle point, and too high. For each free atom, up to eight within 2 eV were run in every method. A d-block atom was also run from every high-spin filling of its s and d orbitals, and of their hybrids. Under about 100 eV, Hartree–Fock then made a like search of its own for the pair, and gives the lower of its two results. MP2 and CCSD(T) weren't run on that search's states.", "correlated_methods": "CCSD(T) is unrestricted MP2 in the triple-zeta basis, plus the difference between CCSD(T) and MP2 in the double-zeta one, without its highest empty orbitals. For the pair it's the lowest over the configurations that are lowest in r²SCAN, ωB97M-V or MP2. A run with an amplitude over 0.6 has broken down, and isn't counted, for the pair or for an atom. CCSD(T) also needs the same Hartree–Fock determinant in both bases. So under 100 eV it isn't given where a jump in the difference between their MP2 correlation energies suggests otherwise, as at about 0.2% of points. MP2 and CCSD(T) correlate the outer 31 of the 59 electrons, and are given only at distances where a gap still lies between those and the rest. In MP2 tests of four heavy pairs that freeze shallow shells, that raised the repulsion by up to 4% at 20 to 110 eV, and by up to 16% at a few eV.", "formulas": "ZBL, Kr–C and Molière aren't calculations of this pair. They're the general screened Coulomb formulas that simulators of sputtering and implantation use, with the last two on Firsov's screening length, as in SDTrimSP's manual (Mutzke et al., report IPP 2019-02).", "numerical_checks": "A sample of 89 pairs was searched again, about twice as widely. Atoms with open d shells are the hardest to search, and there is one such atom in 39 of those pairs, and two in 14. Of the sample's 1845 distances, the second search was over 0.05 eV lower at 5 (at worst by 0.08 eV, for Mg–La at 2.2 Å, or 4% of its energy of 2.11 eV), and the first at 4 (at worst by 0.12 eV, for Br–Zr at 2 Å, or 7.1% of its energy of -1.67 eV). At 24 test geometries of 12 pairs, a much finer grid, exact integrals on the same density, and dropping fewer nearly dependent functions each moved r²SCAN's repulsion by at most 0.004 eV, and at most 0.7%.", "lab_check": "This sort of pair hasn't been checked against measurements, which we have only for pairs of noble gases. Pairs of noble gases missed our check against 26 curves of 14 pairs, which were fitted to the scattering of fast beams between 1954 and 1974, and mostly come from one review (Leonas, Sov. Phys. Usp. 15, 266 (1973)). At the middles of those curves, from 0.4 to 78 eV, r²SCAN's closest approach is off by a mean 5.4% (the mark was 5%, the signed mean is +3.7% and the worst 13%), CCSD(T)'s by 5.4% and the ZBL formula's by 9.7%. In its changes between pairs, of a mean 0.61 Å, r²SCAN is off by 21% (the mark was a third), with the right sign in 219 of the 222 over 0.1 Å.", "doubts": ["CCSD(T) puts the free Zr atom's configuration that is lowest in r²SCAN 0.7 eV over another. So the two methods' curves end in unlike atoms, and r²SCAN's last few eV are less sure, as are the formulas' errors against them."], "free_atoms_in_r²SCAN": {"K": {"spin": 1, "highest_filled_level_eV": -2.59}, "Zr": {"spin": 4, "highest_filled_level_eV": -3.19, "spin_in_other_methods": {"LDA": 2, "ωB97M-V": 2, "Hartree–Fock": 2, "MP2": 2, "CCSD(T)": 2}}}, "energies_eV": [{"distance_Å": 0.25, "r²SCAN": 8207.0, "LDA": 8188.2, "PBE0": 8203.3, "ωB97M-V": 8208.2, "Hartree–Fock": 8217.4, "ZBL": 8206.0, "Kr–C": 8163.1, "Molière": 8125.8}, {"distance_Å": 0.3, "r²SCAN": 5403.5, "LDA": 5386.7, "PBE0": 5400.3, "ωB97M-V": 5404.7, "Hartree–Fock": 5413.7, "ZBL": 5342.9, "Kr–C": 5360.3, "Molière": 5511.0}, {"distance_Å": 0.35, "r²SCAN": 3771.2, "LDA": 3755.8, "PBE0": 3768.8, "ωB97M-V": 3772.7, "Hartree–Fock": 3783.7, "ZBL": 3629.4, "Kr–C": 3664.4, "Molière": 3912.3}, {"distance_Å": 0.4, "r²SCAN": 2635.3, "LDA": 2623.3, "PBE0": 2633.2, "ωB97M-V": 2636.0, "Hartree–Fock": 2643.6, "MP2": 2639.4, "CCSD(T)": 2640.3, "ZBL": 2548.6, "Kr–C": 2582.8, "Molière": 2868.8}, {"distance_Å": 0.45, "r²SCAN": 1872.9, "LDA": 1863.0, "PBE0": 1871.5, "ωB97M-V": 1873.7, "Hartree–Fock": 1879.7, "MP2": 1875.6, "CCSD(T)": 1876.6, "ZBL": 1838.0, "Kr–C": 1865.6, "Molière": 2153.6}, {"distance_Å": 0.5, "r²SCAN": 1374.8, "LDA": 1366.4, "PBE0": 1373.9, "ωB97M-V": 1375.8, "Hartree–Fock": 1381.0, "MP2": 1376.7, "CCSD(T)": 1377.8, "ZBL": 1354.9, "Kr–C": 1375.2, "Molière": 1645.1}, {"distance_Å": 0.6, "r²SCAN": 802.3, "LDA": 796.1, "PBE0": 802.1, "ωB97M-V": 803.7, "Hartree–Fock": 809.0, "MP2": 803.6, "CCSD(T)": 805.2, "ZBL": 775.2, "Kr–C": 784.8, "Molière": 996.0}, {"distance_Å": 0.7, "r²SCAN": 499.5, "LDA": 493.6, "PBE0": 499.1, "ωB97M-V": 500.5, "Hartree–Fock": 506.5, "MP2": 500.4, "CCSD(T)": 502.1, "ZBL": 467.3, "Kr–C": 471.4, "Molière": 623.5}, {"distance_Å": 0.8, "r²SCAN": 318.6, "LDA": 313.7, "PBE0": 318.3, "ωB97M-V": 319.5, "Hartree–Fock": 325.6, "MP2": 319.5, "CCSD(T)": 321.0, "ZBL": 292.8, "Kr–C": 294.4, "Molière": 399.4}, {"distance_Å": 0.9, "r²SCAN": 204.1, "LDA": 199.7, "PBE0": 203.8, "ωB97M-V": 205.0, "Hartree–Fock": 211.2, "MP2": 204.6, "CCSD(T)": 206.2, "ZBL": 189.0, "Kr–C": 189.4, "Molière": 260.1}, {"distance_Å": 1.0, "r²SCAN": 133.4, "LDA": 129.7, "PBE0": 133.3, "ωB97M-V": 134.4, "Hartree–Fock": 140.2, "MP2": 133.9, "CCSD(T)": 135.4, "ZBL": 125.0, "Kr–C": 124.6, "Molière": 171.5}, {"distance_Å": 1.1, "r²SCAN": 89.69, "LDA": 86.5, "PBE0": 89.48, "ωB97M-V": 90.54, "Hartree–Fock": 95.23, "MP2": 90.25, "CCSD(T)": 91.47, "ZBL": 84.42, "Kr–C": 83.46, "Molière": 114.3}, {"distance_Å": 1.2, "r²SCAN": 61.23, "LDA": 58.17, "PBE0": 61.0, "ωB97M-V": 61.82, "Hartree–Fock": 66.48, "MP2": 61.54, "CCSD(T)": 62.67, "ZBL": 58.05, "Kr–C": 56.66, "Molière": 76.79}, {"distance_Å": 1.3, "r²SCAN": 42.16, "LDA": 39.38, "PBE0": 41.91, "ωB97M-V": 42.65, "Hartree–Fock": 47.24, "MP2": 42.42, "CCSD(T)": 43.45, "ZBL": 40.57, "Kr–C": 38.88, "Molière": 51.96}, {"distance_Å": 1.4, "r²SCAN": 29.16, "LDA": 26.77, "PBE0": 28.99, "ωB97M-V": 29.74, "Hartree–Fock": 33.84, "MP2": 29.51, "CCSD(T)": 30.45, "ZBL": 28.79, "Kr–C": 26.91, "Molière": 35.36}, {"distance_Å": 1.5, "r²SCAN": 20.1, "LDA": 17.96, "PBE0": 19.94, "ωB97M-V": 20.63, "Hartree–Fock": 24.31, "MP2": 20.45, "CCSD(T)": 21.27, "ZBL": 20.7, "Kr–C": 18.75, "Molière": 24.19}, {"distance_Å": 1.6, "r²SCAN": 13.79, "LDA": 11.88, "PBE0": 13.65, "ωB97M-V": 14.25, "Hartree–Fock": 17.48, "MP2": 14.18, "CCSD(T)": 14.83, "ZBL": 15.08, "Kr–C": 13.15, "Molière": 16.63}, {"distance_Å": 1.8, "r²SCAN": 6.373, "LDA": 4.877, "PBE0": 6.267, "ωB97M-V": 6.703, "Hartree–Fock": 9.114, "MP2": 6.805, "CCSD(T)": 7.154, "ZBL": 8.28, "Kr–C": 6.549, "Molière": 7.94}, {"distance_Å": 2.0, "r²SCAN": 2.902, "LDA": 1.726, "PBE0": 2.826, "ωB97M-V": 3.119, "Hartree–Fock": 4.938, "MP2": 3.307, "CCSD(T)": 3.451, "ZBL": 4.727, "Kr–C": 3.309, "Molière": 3.839}, {"distance_Å": 2.2, "r²SCAN": 1.305, "LDA": 0.371, "PBE0": 1.251, "ωB97M-V": 1.446, "Hartree–Fock": 2.858, "MP2": 1.635, "CCSD(T)": 1.694, "ZBL": 2.785, "Kr–C": 1.69, "Molière": 1.875}, {"distance_Å": 2.4, "r²SCAN": 0.511, "LDA": -0.261, "PBE0": 0.461, "ωB97M-V": 0.609, "Hartree–Fock": 1.743, "MP2": 0.807, "CCSD(T)": 0.805, "ZBL": 1.684, "Kr–C": 0.871, "Molière": 0.924}, {"distance_Å": 2.6, "r²SCAN": 0.04, "LDA": -0.645, "PBE0": -0.023, "ωB97M-V": 0.114, "Hartree–Fock": 1.084, "MP2": 0.334, "CCSD(T)": 0.288, "ZBL": 1.038, "Kr–C": 0.452, "Molière": 0.458}, {"distance_Å": 2.8, "r²SCAN": -0.262, "LDA": -0.895, "PBE0": -0.343, "ωB97M-V": -0.207, "Hartree–Fock": 0.663, "MP2": 0.041, "CCSD(T)": -0.038, "ZBL": 0.65, "Kr–C": 0.236, "Molière": 0.229}], "closest_approach": {"about": "The turning point of a head-on collision with that energy in the centre-of-mass frame, by interpolating each method's energies.", "values": [{"energy_eV": 1, "distance_Å": {"r²SCAN": 2.263, "LDA": 2.088, "PBE0": 2.251, "ωB97M-V": 2.292, "Hartree–Fock": 2.633, "MP2": 2.342, "CCSD(T)": 2.346, "ZBL": 2.616, "Kr–C": 2.358, "Molière": 2.377}, "formulas'_errors_in_%_of_r²SCAN's_distance": {"ZBL": 15.6, "Kr–C": 4.2, "Molière": 5.0}, "of_the_methods_but_Hartree–Fock": {"spread_in_%_of_r²SCAN's_distance": 11.4, "against_ZBL": "all stop the atoms closer together"}}, {"energy_eV": 3, "distance_Å": {"r²SCAN": 1.992, "LDA": 1.898, "PBE0": 1.985, "ωB97M-V": 2.01, "Hartree–Fock": 2.181, "MP2": 2.027, "CCSD(T)": 2.039, "ZBL": 2.171, "Kr–C": 2.029, "Molière": 2.069}, "formulas'_errors_in_%_of_r²SCAN's_distance": {"ZBL": 9.0, "Kr–C": 1.9, "Molière": 3.9}, "of_the_methods_but_Hartree–Fock": {"spread_in_%_of_r²SCAN's_distance": 7.1, "against_ZBL": "all stop the atoms closer together"}}, {"energy_eV": 10, "distance_Å": {"r²SCAN": 1.684, "LDA": 1.64, "PBE0": 1.68, "ωB97M-V": 1.694, "Hartree–Fock": 1.771, "MP2": 1.695, "CCSD(T)": 1.708, "ZBL": 1.736, "Kr–C": 1.678, "Molière": 1.737}, "formulas'_errors_in_%_of_r²SCAN's_distance": {"ZBL": 3.1, "Kr–C": -0.3, "Molière": 3.2}, "of_the_methods_but_Hartree–Fock": {"spread_in_%_of_r²SCAN's_distance": 4.0, "against_ZBL": "all stop the atoms closer together"}}, {"energy_eV": 30, "distance_Å": {"r²SCAN": 1.392, "LDA": 1.371, "PBE0": 1.391, "ωB97M-V": 1.398, "Hartree–Fock": 1.436, "MP2": 1.395, "CCSD(T)": 1.404, "ZBL": 1.388, "Kr–C": 1.37, "Molière": 1.443}, "formulas'_errors_in_%_of_r²SCAN's_distance": {"ZBL": -0.3, "Kr–C": -1.6, "Molière": 3.7}, "of_the_methods_but_Hartree–Fock": {"spread_in_%_of_r²SCAN's_distance": 2.4, "against_ZBL": "they disagree on the sign"}}, {"energy_eV": 100, "distance_Å": {"r²SCAN": 1.072, "LDA": 1.064, "PBE0": 1.072, "ωB97M-V": 1.074, "Hartree–Fock": 1.087, "MP2": 1.074, "CCSD(T)": 1.077, "ZBL": 1.056, "Kr–C": 1.054, "Molière": 1.133}, "formulas'_errors_in_%_of_r²SCAN's_distance": {"ZBL": -1.5, "Kr–C": -1.7, "Molière": 5.7}, "of_the_methods_but_Hartree–Fock": {"spread_in_%_of_r²SCAN's_distance": 1.2, "against_ZBL": "all stop the atoms farther apart"}}, {"energy_eV": 300, "distance_Å": {"r²SCAN": 0.813, "LDA": 0.81, "PBE0": 0.813, "ωB97M-V": 0.814, "Hartree–Fock": 0.819, "MP2": 0.814, "CCSD(T)": 0.815, "ZBL": 0.795, "Kr–C": 0.796, "Molière": 0.866}, "formulas'_errors_in_%_of_r²SCAN's_distance": {"ZBL": -2.3, "Kr–C": -2.2, "Molière": 6.5}, "of_the_methods_but_Hartree–Fock": {"spread_in_%_of_r²SCAN's_distance": 0.7, "against_ZBL": "all stop the atoms farther apart"}}, {"energy_eV": 1000, "distance_Å": {"r²SCAN": 0.557, "LDA": 0.556, "PBE0": 0.557, "ωB97M-V": 0.557, "Hartree–Fock": 0.558, "MP2": 0.558, "CCSD(T)": 0.558, "ZBL": 0.553, "Kr–C": 0.556, "Molière": 0.599}, "formulas'_errors_in_%_of_r²SCAN's_distance": {"ZBL": -0.8, "Kr–C": -0.3, "Molière": 7.5}, "of_the_methods_but_Hartree–Fock": {"spread_in_%_of_r²SCAN's_distance": 0.3, "against_ZBL": "all stop the atoms farther apart"}}, {"energy_eV": 3000, "distance_Å": {"r²SCAN": 0.3817, "LDA": 0.3811, "PBE0": 0.3816, "ωB97M-V": 0.3818, "Hartree–Fock": 0.3822, "ZBL": 0.3764, "Kr–C": 0.3781, "Molière": 0.3925}, "formulas'_errors_in_%_of_r²SCAN's_distance": {"ZBL": -1.4, "Kr–C": -0.9, "Molière": 2.8}, "of_the_methods_but_Hartree–Fock": {"spread_in_%_of_r²SCAN's_distance": 0.2, "against_ZBL": "all stop the atoms farther apart"}}]}, "momentum_transfer_cross_section": {"about": "The classical scattering integral of 1 − cos θ over the impact area, at that energy in the centre-of-mass frame, by our own quadrature. A calculated curve counts only where it's positive, so the pair's attraction is left out. The nuclear stopping is the energy that the moving atom loses to one at rest, integrated over the impact area, and so is that area times half its loss in a head-on collision. It's for the elements' mean masses, and leaves out electronic stopping.", "values": [{"energy_eV": 100, "area_Å²": {"r²SCAN": 4.28, "LDA": 4.2, "PBE0": 4.27, "ωB97M-V": 4.29, "MP2": 4.28, "CCSD(T)": 4.32, "ZBL": 4.14, "Kr–C": 4.12, "Molière": 4.69}, "formulas'_errors_in_%_of_r²SCAN's_area": {"ZBL": -3.1, "Kr–C": -3.7, "Molière": 9.7}, "nuclear_stopping": {"K on Zr": {"energy_in_the_laboratory_eV": 143, "eV_Å²": {"r²SCAN": 257.0, "ZBL": 249.0}}, "Zr on K": {"energy_in_the_laboratory_eV": 333, "eV_Å²": {"r²SCAN": 599.0, "ZBL": 580.0}}}}, {"energy_eV": 300, "area_Å²": {"r²SCAN": 2.52, "LDA": 2.5, "PBE0": 2.52, "ωB97M-V": 2.53, "MP2": 2.53, "CCSD(T)": 2.54, "ZBL": 2.42, "Kr–C": 2.43, "Molière": 2.86}, "formulas'_errors_in_%_of_r²SCAN's_area": {"ZBL": -4.2, "Kr–C": -3.9, "Molière": 13.1}, "nuclear_stopping": {"K on Zr": {"energy_in_the_laboratory_eV": 429, "eV_Å²": {"r²SCAN": 454.0, "ZBL": 435.0}}, "Zr on K": {"energy_in_the_laboratory_eV": 1000, "eV_Å²": {"r²SCAN": 1060.0, "ZBL": 1020.0}}}}, {"energy_eV": 1000, "area_Å²": {"r²SCAN": 1.27, "LDA": 1.26, "PBE0": 1.27, "ωB97M-V": 1.27, "MP2": 1.27, "CCSD(T)": 1.27, "ZBL": 1.22, "Kr–C": 1.23, "Molière": 1.46}, "formulas'_errors_in_%_of_r²SCAN's_area": {"ZBL": -3.3, "Kr–C": -2.6, "Molière": 15.1}, "nuclear_stopping": {"K on Zr": {"energy_in_the_laboratory_eV": 1429, "eV_Å²": {"r²SCAN": 760.0, "ZBL": 734.0}}, "Zr on K": {"energy_in_the_laboratory_eV": 3333, "eV_Å²": {"r²SCAN": 1770.0, "ZBL": 1710.0}}}}, {"energy_eV": 3000, "area_Å²": {"r²SCAN": 0.606, "LDA": 0.604, "PBE0": 0.606, "ωB97M-V": 0.607, "ZBL": 0.595, "Kr–C": 0.602, "Molière": 0.677}, "formulas'_errors_in_%_of_r²SCAN's_area": {"ZBL": -1.8, "Kr–C": -0.8, "Molière": 11.7}, "nuclear_stopping": {"K on Zr": {"energy_in_the_laboratory_eV": 4286, "eV_Å²": {"r²SCAN": 1090.0, "ZBL": 1070.0}}, "Zr on K": {"energy_in_the_laboratory_eV": 10000, "eV_Å²": {"r²SCAN": 2550.0, "ZBL": 2500.0}}}}]}, "electronic_states": {"about": "In r²SCAN. The screening is the energy as a share of the bare nuclei's repulsion. The spin is the excess of electrons with one spin over those with the other, or 2S. Where S² is well over S(S + 1), the determinant mixes several spin states, and its spin needn't be the true ground state's. Other methods' spins are given where their lowest configuration's differs. A dipole is positive if the second atom's end is. The next configuration's energy is over the lowest's, and is given only where one that was run lies within 1 eV. It has to differ in its numbers of σ, π, δ or φ electrons, or of doubly filled orbitals.", "values": [{"distance_Å": 0.25, "screening": 0.187, "electrons": "23 σ, 26 π, 10 δ", "spin": 5, "S²": 8.75, "highest_filled_level_eV": -3.66, "dipole_D": 2.29, "spin_in_other_methods": {"PBE0": 3, "ωB97M-V": 3, "Hartree–Fock": 3}, "next_configuration_eV": 0.13, "starts_tried": 22}, {"distance_Å": 0.3, "screening": 0.148, "electrons": "24 σ, 26 π, 9 δ", "spin": 3, "S²": 4.02, "highest_filled_level_eV": -3.81, "dipole_D": 1.69, "next_configuration_eV": 0.11, "starts_tried": 25}, {"distance_Å": 0.35, "screening": 0.121, "electrons": "25 σ, 26 π, 8 δ", "spin": 3, "S²": 3.75, "highest_filled_level_eV": -4.7, "dipole_D": 0.7, "next_configuration_eV": 0.7, "starts_tried": 17}, {"distance_Å": 0.4, "screening": 0.0963, "electrons": "26 σ, 25 π, 8 δ", "spin": 1, "S²": 0.78, "highest_filled_level_eV": -3.14, "dipole_D": 0.92, "spin_in_other_methods": {"Hartree–Fock": 3}, "next_configuration_eV": 0.87, "starts_tried": 14}, {"distance_Å": 0.45, "screening": 0.077, "electrons": "26 σ, 25 π, 8 δ", "spin": 1, "S²": 0.78, "highest_filled_level_eV": -3.08, "dipole_D": 0.73, "spin_in_other_methods": {"Hartree–Fock": 3}, "next_configuration_eV": 0.64, "starts_tried": 12}, {"distance_Å": 0.5, "screening": 0.0628, "electrons": "26 σ, 25 π, 8 δ", "spin": 1, "S²": 0.78, "highest_filled_level_eV": -3.3, "dipole_D": 0.57, "spin_in_other_methods": {"Hartree–Fock": 3}, "next_configuration_eV": 0.45, "starts_tried": 13}, {"distance_Å": 0.6, "screening": 0.044, "electrons": "25 σ, 26 π, 8 δ", "spin": 3, "S²": 3.75, "highest_filled_level_eV": -4.57, "dipole_D": 0.71, "starts_tried": 13}, {"distance_Å": 0.7, "screening": 0.0319, "electrons": "24 σ, 27 π, 8 δ", "spin": 1, "S²": 0.75, "highest_filled_level_eV": -3.54, "dipole_D": 2.29, "spin_in_other_methods": {"Hartree–Fock": 3}, "next_configuration_eV": 0.07, "starts_tried": 10}, {"distance_Å": 0.8, "screening": 0.0233, "electrons": "25 σ, 26 π, 8 δ", "spin": 3, "S²": 3.76, "highest_filled_level_eV": -4.07, "dipole_D": 1.13, "spin_in_other_methods": {"LDA": 1, "ωB97M-V": 1, "MP2": 1}, "next_configuration_eV": 0.27, "starts_tried": 13}, {"distance_Å": 0.9, "screening": 0.0168, "electrons": "25 σ, 26 π, 8 δ", "spin": 3, "S²": 3.76, "highest_filled_level_eV": -4.53, "dipole_D": 1.58, "spin_in_other_methods": {"MP2": 1}, "next_configuration_eV": 0.52, "starts_tried": 21}, {"distance_Å": 1.0, "screening": 0.0122, "electrons": "26 σ, 26 π, 7 δ", "spin": 3, "S²": 3.76, "highest_filled_level_eV": -4.36, "dipole_D": 1.0, "spin_in_other_methods": {"MP2": 1}, "next_configuration_eV": 0.49, "starts_tried": 18}, {"distance_Å": 1.1, "screening": 0.00902, "electrons": "27 σ, 26 π, 6 δ", "spin": 5, "S²": 8.75, "highest_filled_level_eV": -4.21, "dipole_D": 0.2, "next_configuration_eV": 0.62, "starts_tried": 21}, {"distance_Å": 1.2, "screening": 0.00671, "electrons": "27 σ, 26 π, 6 δ", "spin": 5, "S²": 8.76, "highest_filled_level_eV": -3.75, "dipole_D": 0.14, "spin_in_other_methods": {"LDA": 3, "PBE0": 3, "ωB97M-V": 3, "MP2": 3, "CCSD(T)": 3}, "next_configuration_eV": 0.02, "starts_tried": 21}, {"distance_Å": 1.3, "screening": 0.00501, "electrons": "28 σ, 25 π, 6 δ", "spin": 3, "S²": 3.76, "highest_filled_level_eV": -3.46, "dipole_D": 0.2, "next_configuration_eV": 0.12, "starts_tried": 24}, {"distance_Å": 1.4, "screening": 0.00373, "electrons": "28 σ, 26 π, 5 δ", "spin": 3, "S²": 3.87, "highest_filled_level_eV": -3.37, "dipole_D": -0.24, "next_configuration_eV": 0.16, "starts_tried": 19}, {"distance_Å": 1.5, "screening": 0.00275, "electrons": "28 σ, 26 π, 5 δ", "spin": 3, "S²": 3.77, "highest_filled_level_eV": -3.3, "dipole_D": -0.74, "next_configuration_eV": 0.39, "starts_tried": 26}, {"distance_Å": 1.6, "screening": 0.00202, "electrons": "28 σ, 26 π, 5 δ", "spin": 3, "S²": 3.77, "highest_filled_level_eV": -3.25, "dipole_D": -1.23, "next_configuration_eV": 0.46, "starts_tried": 16}, {"distance_Å": 1.8, "screening": 0.00105, "electrons": "28 σ, 26 π, 5 δ", "spin": 3, "S²": 3.78, "highest_filled_level_eV": -3.03, "dipole_D": -2.16, "next_configuration_eV": 0.42, "starts_tried": 20}, {"distance_Å": 2.0, "screening": 0.00053, "electrons": "28 σ, 26 π, 5 δ", "spin": 3, "S²": 3.79, "highest_filled_level_eV": -3.01, "dipole_D": -3.1, "next_configuration_eV": 0.35, "starts_tried": 18}, {"distance_Å": 2.2, "screening": 0.000262, "electrons": "28 σ, 26 π, 5 δ", "spin": 3, "S²": 3.8, "highest_filled_level_eV": -3.0, "dipole_D": -4.0, "next_configuration_eV": 0.33, "starts_tried": 23}, {"distance_Å": 2.4, "screening": 0.000112, "electrons": "28 σ, 26 π, 5 δ", "spin": 3, "S²": 3.81, "highest_filled_level_eV": -2.98, "dipole_D": -4.68, "next_configuration_eV": 0.23, "starts_tried": 23}, {"distance_Å": 2.6, "screening": 9.56e-06, "electrons": "28 σ, 26 π, 5 δ", "spin": 3, "S²": 3.82, "highest_filled_level_eV": -2.96, "dipole_D": -5.1, "next_configuration_eV": 0.23, "starts_tried": 20}, {"distance_Å": 2.8, "screening": -6.71e-05, "electrons": "28 σ, 26 π, 5 δ", "spin": 3, "S²": 3.83, "highest_filled_level_eV": -2.87, "dipole_D": -5.24, "next_configuration_eV": 0.25, "starts_tried": 22}]}, "convergence_with_the_basis": [{"distance_Å": 0.4, "r²SCAN_eV": {"double_zeta": 2651.2, "triple_zeta": 2635.3, "quadruple_zeta": 2633.2}, "triple_over_quadruple_in_%": 0.1}, {"distance_Å": 0.8, "r²SCAN_eV": {"double_zeta": 322.7, "triple_zeta": 318.6, "quadruple_zeta": 317.9}, "triple_over_quadruple_in_%": 0.2}, {"distance_Å": 1.4, "r²SCAN_eV": {"double_zeta": 29.7, "triple_zeta": 29.16, "quadruple_zeta": 28.99}, "triple_over_quadruple_in_%": 0.6}, {"distance_Å": 2.0, "r²SCAN_eV": {"double_zeta": 2.968, "triple_zeta": 2.902, "quadruple_zeta": 2.883}, "triple_over_quadruple_in_%": 0.7}], "against_VASP": {"about": "How close VASP's PAW files can come. These are other runs than those above: r²SCAN without spin and with Fermi smearing of 0.3 eV, for the pair and its atoms, so that both codes treat spin and occupations alike. The values are free energies. VASP had its PBE-made files, a cubic box of 11 Å and the stated cutoff. Its error is against PySCF with all electrons, and includes those of its frozen cores, its overlapping spheres, its cutoff and its box, and that of PySCF's basis. The box's reached 3.5% in tests with Cs, at 3 eV. VASP's error is given as a percentage only where the all-electron repulsion is over 3 eV. A null is a run that didn't converge or finish, as VASP's may not where its spheres overlap far.", "values": [{"distance_Å": 0.9, "all_electrons_eV": 203.6, "VASP_eV": {"K_pv and Zr_sv at 400 eV": 162.6, "K_sv and Zr_sv at 400 eV": 104.5, "K_sv_GW and Zr_sv_GW at 900 eV": 214.8}, "error_in_%": {"K_pv and Zr_sv at 400 eV": -20.2, "K_sv and Zr_sv at 400 eV": -48.7, "K_sv_GW and Zr_sv_GW at 900 eV": 5.5}}, {"distance_Å": 1.0, "all_electrons_eV": 132.8, "VASP_eV": {"K_pv and Zr_sv at 400 eV": 112.0, "K_sv and Zr_sv at 400 eV": 58.31, "K_sv_GW and Zr_sv_GW at 900 eV": 143.1}, "error_in_%": {"K_pv and Zr_sv at 400 eV": -15.7, "K_sv and Zr_sv at 400 eV": -56.1, "K_sv_GW and Zr_sv_GW at 900 eV": 7.8}}, {"distance_Å": 1.1, "all_electrons_eV": 89.64, "VASP_eV": {"K_pv and Zr_sv at 400 eV": 82.95, "K_sv and Zr_sv at 400 eV": 54.64, "K_sv_GW and Zr_sv_GW at 900 eV": 95.91}, "error_in_%": {"K_pv and Zr_sv at 400 eV": -7.5, "K_sv and Zr_sv at 400 eV": -39.0, "K_sv_GW and Zr_sv_GW at 900 eV": 7.0}}, {"distance_Å": 1.2, "all_electrons_eV": 60.62, "VASP_eV": {"K_pv and Zr_sv at 400 eV": 64.46, "K_sv and Zr_sv at 400 eV": 59.03, "K_sv_GW and Zr_sv_GW at 900 eV": 64.26}, "error_in_%": {"K_pv and Zr_sv at 400 eV": 6.3, "K_sv and Zr_sv at 400 eV": -2.6, "K_sv_GW and Zr_sv_GW at 900 eV": 6.0}}, {"distance_Å": 1.3, "all_electrons_eV": 41.53, "VASP_eV": {"K_pv and Zr_sv at 400 eV": 50.71, "K_sv and Zr_sv at 400 eV": 47.35, "K_sv_GW and Zr_sv_GW at 900 eV": 43.29}, "error_in_%": {"K_pv and Zr_sv at 400 eV": 22.1, "K_sv and Zr_sv at 400 eV": 14.0, "K_sv_GW and Zr_sv_GW at 900 eV": 4.2}}, {"distance_Å": 1.4, "all_electrons_eV": 28.65, "VASP_eV": {"K_pv and Zr_sv at 400 eV": 38.95, "K_sv and Zr_sv at 400 eV": 33.4, "K_sv_GW and Zr_sv_GW at 900 eV": 29.34}, "error_in_%": {"K_pv and Zr_sv at 400 eV": 35.9, "K_sv and Zr_sv at 400 eV": 16.6, "K_sv_GW and Zr_sv_GW at 900 eV": 2.4}}, {"distance_Å": 1.5, "all_electrons_eV": 19.78, "VASP_eV": {"K_pv and Zr_sv at 400 eV": 28.78, "K_sv and Zr_sv at 400 eV": 22.74, "K_sv_GW and Zr_sv_GW at 900 eV": 19.96}, "error_in_%": {"K_pv and Zr_sv at 400 eV": 45.5, "K_sv and Zr_sv at 400 eV": 15.0, "K_sv_GW and Zr_sv_GW at 900 eV": 0.9}}, {"distance_Å": 1.6, "all_electrons_eV": 13.6, "VASP_eV": {"K_pv and Zr_sv at 400 eV": 20.53, "K_sv and Zr_sv at 400 eV": 15.3, "K_sv_GW and Zr_sv_GW at 900 eV": 13.59}, "error_in_%": {"K_pv and Zr_sv at 400 eV": 50.9, "K_sv and Zr_sv at 400 eV": 12.5, "K_sv_GW and Zr_sv_GW at 900 eV": 0.0}}, {"distance_Å": 1.8, "all_electrons_eV": 6.32, "VASP_eV": {"K_pv and Zr_sv at 400 eV": 9.682, "K_sv and Zr_sv at 400 eV": 6.887, "K_sv_GW and Zr_sv_GW at 900 eV": 6.293}, "error_in_%": {"K_pv and Zr_sv at 400 eV": 53.2, "K_sv and Zr_sv at 400 eV": 9.0, "K_sv_GW and Zr_sv_GW at 900 eV": -0.4}}, {"distance_Å": 2.0, "all_electrons_eV": 2.871, "VASP_eV": {"K_pv and Zr_sv at 400 eV": 4.277, "K_sv and Zr_sv at 400 eV": 3.09, "K_sv_GW and Zr_sv_GW at 900 eV": 2.88}}, {"distance_Å": 2.2, "all_electrons_eV": 1.26, "VASP_eV": {"K_pv and Zr_sv at 400 eV": 1.806, "K_sv and Zr_sv at 400 eV": 1.36, "K_sv_GW and Zr_sv_GW at 900 eV": 1.287}}]}, "run_times": ["a free atom's levels in PySCF, in r²SCAN and then Hartree–Fock, to choose its frozen core, 2 runs (1 atoms): 3 to 7 s each on 16 vCPUs (AMD EPYC).", "all-electron runs of a free atom in PySCF: a search of its configurations in r²SCAN, and then LDA, PBE0, ωB97M-V, Hartree–Fock, MP2 and CCSD(T), 2 runs (1 atoms): 12 to 186 s each on 16 vCPUs (AMD EPYC, Intel Xeon).", "all-electron runs of the pair at each distance in PySCF: a search of its configurations in r²SCAN, and then LDA, PBE0, ωB97M-V, Hartree–Fock, MP2 and CCSD(T) (2 atoms): 5,238 s on 32 vCPUs (AMD EPYC).", "a search of the pair's configurations, in all-electron Hartree–Fock in PySCF (2 atoms): 2,219 s on 16 vCPUs (Intel Xeon).", "all-electron runs of a free atom in PySCF, from each high-spin filling of its s and d orbitals: r²SCAN, LDA, PBE0, ωB97M-V, Hartree–Fock, MP2 and CCSD(T) (1 atoms): 259 s on 16 vCPUs (AMD EPYC).", "all-electron r²SCAN single points without spin in PySCF, of the pair and its atoms (2 atoms): 52 s on 16 vCPUs (AMD EPYC)."]}